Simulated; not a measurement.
{"formula": "KHgPS4", "space_group": "P2_1/m", "property": "relaxed structure and formation energy", "method": {"name": "r²SCAN+rVV10", "program": "dft"}, "notes": ["The values with spin–orbit coupling rest on a further run, with no atom moved. All the others leave it out.", "The hull is built from a list of measured and predicted phases of these elements, in the same method. Most of those were relaxed by a learned potential and then loosely by DFT, which in a few left the potential's cell as it was.", "A label such as S1 counts that element's sites, in the structure's order.", "Our list of phases has no other structure of this formula, so none was compared.", "The gap in r²SCAN+rVV10 is typically 20 to 30% too narrow, by our tests."], "values": {"formation_energy_eV_per_atom": -0.598, "energy_above_hull_meV_per_atom": 40, "cohesive_energy_eV_per_atom": 3.1, "band_gap_eV": 1.67, "gap_is_direct": false, "least_direct_gap_eV": 1.77, "density_g_per_cm3": 3.86, "volume_Å3_per_atom": 24.51, "magnetic_order": "none", "formation_energy_with_spin_orbit_eV_per_atom": -0.597, "band_gap_with_spin_orbit_eV": 1.66, "least_direct_gap_with_spin_orbit_eV": 1.76, "dimensions_of_bonding": 3, "is_polar": false, "nearest_neighbours_Å": {"P–S": 1.99, "Hg–S": 2.45, "K–S": 3.29}, "neighbours": {"K": "9 S at 3.29 to 3.60 Å", "Hg": "5 S (1 at 2.45, 2 at 2.68 and 2 at 2.97 Å) [1 more S at 3.30 Å]", "P": "4 S (1 at 1.99, 2 at 2.07 and 1 at 2.08 Å)", "S1": "1 P at 2.08 Å, 1 Hg at 2.45 Å (P–S–Hg 99°) and 1 K at 3.41 Å", "S2": "1 P at 1.99 Å and 4 K (1 at 3.29, 2 at 3.48 and 1 at 3.60 Å)", "S3": "1 P at 2.07 Å, 2 Hg at 2.68 and 2.97 Å and 2 K at 3.33 and 3.36 Å"}, "shortest_distances_of_other_pairs_Å": {"Hg–P": 3.18, "K–P": 3.58}, "lowest_mixture_of_other_formulas": [{"formula": "K2P2S6", "space_group": "Immm", "share_of_atoms": 0.714, "formation_energy_eV_per_atom": -0.796, "structure_is_from": "the Materials Project"}, {"formula": "HgS", "space_group": "P3_221", "share_of_atoms": 0.286, "formation_energy_eV_per_atom": -0.242, "structure_is_from": "the Materials Project"}], "energy_above_that_mixture_meV_per_atom": 40}, "structure": {"cell": {"a": 6.139, "b": 6.85, "c": 8.472, "beta": 105.62}, "sites": [["K", "2e", 0.2536, 0.25, 0.0703], ["Hg", "2e", 0.2258, 0.25, 0.5474], ["P", "2e", 0.8049, 0.25, 0.6987], ["S", "2e", 0.5796, 0.25, 0.4662], ["S", "2e", 0.6547, 0.25, 0.8799], ["S", "4f", -0.0222, 0.5152, 0.283]], "relaxed_in": "r²SCAN+rVV10", "before_relaxation": {"source": "a calculated one from the Alexandria database", "space_group": "P2_1/m", "cell": {"a": 6.374, "b": 7.182, "c": 8.915, "beta": 103.11}, "sites": [["K", "2e", 0.2216, 0.25, 0.0547], ["Hg", "2e", 0.2397, 0.25, 0.5962], ["P", "2e", 0.7937, 0.25, 0.7108], ["S", "2e", 0.567, 0.25, 0.5008], ["S", "2e", 0.6607, 0.25, 0.8947], ["S", "4f", 0.003, 0.5226, 0.2855]]}}, "notes_on_the_results": {"notes": ["DFT reaches this structure both by itself and after a learned potential has taken the relaxation's first steps. No distortion of lower symmetry was looked for, except any that an order of spins or orbitals brings, so the crystal may be unstable against one.", "Through its 5 S, Hg shares edges with 2 Hg and 1 P, and corners with 3 P. Through its 4 S, P shares an edge with 1 Hg, and corners with 3 Hg. That count leaves out K.", "The crystal's strongest bonds, judged by their lengths, formed layers before its relaxation, and now form a three-dimensional network. A bond that joins them, K–S, has shortened from 4.09 to 3.41 Å.", "The formation energy is relative to bcc K, solid Hg, black P (measured enthalpies usually start from red P or else from white P, which lies higher) and orthorhombic S₈.", "No moments survive from a start with parallel spins.", "The band gap is indirect, from the zone-boundary point k = (0.5, 0, −0.5) to the zone-boundary point k = (0, 0, 0.5). The least direct gap lies at the zone-boundary point k = (0, 0, 0.5). Here k is in the reciprocal axes of the conventional cell."], "on_the_method": {"known_error": "On compounds with a large volume per atom in our tests, it missed measured formation enthalpies by 0.06 eV per atom and volumes by 1.7% on average. Its competing phases and elements may have used any of our builds. Put on one zero, their energies agreed within 0.13 meV per atom in nine of ten, but about one magnetic run in fifty ended in another state."}}, "run_times": {"relaxation_and_ground_state": ["The learned potential PET-MAD, first guess at the structure, which DFT may not use (14 atoms): 10 s on 4 vCPUs (AMD EPYC).", "r²SCAN+rVV10 single point, 3 runs (14 atoms, 24 k-points): from 16 s to 26 s (spin-polarised) on 4 vCPUs (Intel Xeon), summing to 67 s.", "r²SCAN+rVV10 single point (14 atoms, 120 k-points): 16 s on 16 vCPUs (Intel Xeon).", "r²SCAN+rVV10 relaxation, 3 runs (14 atoms): from 7 s (24 k-points, 2 steps) to 16 s (18 k-points, 10 steps) on 16 vCPUs (Intel Xeon), summing to 39 s.", "r²SCAN+rVV10 single point with band energies, 3 runs (14 atoms, 30 k-points): from 7 s (bands at 22 k-points) to 17 s (bands at 87 k-points) on 16 vCPUs (Intel Xeon), summing to 32 s.", "r²SCAN+rVV10 single point with band energies (14 atoms, 30 k-points, bands at 11 k-points): 19 s on 4 vCPUs (Intel Xeon).", "r²SCAN+rVV10+SOC single point with band energies (14 atoms, 24 k-points, bands at 13 k-points): 13 s on 16 vCPUs (Intel Xeon).", "Together these used 33 vCPU-minutes."]}}